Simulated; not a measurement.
{"step": "H in the O vacancy → the vacancy + H on a nearby anion, in a cell of charge +1", "site": "a vacancy of O", "place": "0.0 Å into the amorphous HfO₂ from interface 2, amorphous In₃GaZn₂O₈ over amorphous HfO₂", "stack": "amorphous HfO₂ on amorphous In₃GaZn₂O₈", "series": ["the reactions of one O vacancy (at O125, a vacancy of O) in a stack of amorphous HfO₂ on amorphous In₃GaZn₂O₈, by the reagent", "the step H in the O vacancy → the vacancy + H on a nearby anion, in a cell of charge +1, at the O vacancy of amorphous HfO₂ in a stack of amorphous HfO₂ on amorphous In₃GaZn₂O₈, by its depth at interface 2, amorphous In₃GaZn₂O₈ over amorphous HfO₂", "H in the O vacancy → the vacancy + H on a nearby anion, in a cell of charge +1, at the vacancy that O125 leaves in a stack of amorphous HfO₂ on amorphous InGa₃Zn₂O₈, and in stacks made from the same glass, by the channel's share of In among In and Ga"], "model": "The clean cell has 260 atoms and is 11.0 × 11.0 Å in the plane. It repeats 14 Å of amorphous In₃GaZn₂O₈ and 12 Å of amorphous HfO₂, with no vacuum. The periodic stack has 14 Å of amorphous In₃GaZn₂O₈ and 12 Å of amorphous HfO₂, with two abrupt interfaces and no hydrogen. Both glasses were melted and quenched together, with walls to keep their cations from mixing, on the learned potential NEP89, and then annealed on the learned potential PET-MAD, while a restraint kept the layers from polarising along the normal. This one was chosen from 8 that r²SCAN relaxed, by their energies, gaps, built-in fields and odd coordinations. It was quenched as InGaZnO₄, and In then replaced half of the Ga, evenly in depth and on the sites with more neighbours. r²SCAN aged it by keeping whichever of 812 local disturbances lowered it, and relaxed its atoms and its period at a fixed area. The glass rearranged on that replacement, with atoms moving by up to 2.3 Å, so a site may have other neighbours than in the InGaZnO₄ stack. The disorder of so small a cell leaves a built-in field of about 0.4 V/nm in the amorphous In₃GaZn₂O₈, in r²SCAN. It is one model of many possible local structures.", "method": "Plane-wave PAW DFT in our DFT code, with waves that fade out about a cutoff of 510 eV and end at 561, the one k-point (¼, ¼, ¼) and 0.01 eV of Gaussian smearing. A model of springs sketched routes for this step, with its possible partners and the sides from which they meet. A learned potential followed those, and proposed 4 routes. The meta-GGA r²SCAN took a single point at each one's top, and relaxed the ends of the lowest 3, with all atoms free in a fixed lattice. It ran a climbing-image nudged elastic band of five inner images on 2 of them, and the one with about the lowest top is given, with a preference for the named bonds and for low ends. The screened hybrid HSE06 then relaxed that route's ends and band again. The values in the double range-separated hybrid HISS are single points on HSE06's structures. A charge's periodic images are removed by this study's own solution of Komsa and Pasquarello's model for layered dielectrics. A band edge is the bulk's in the same functional, lined up by the potential in its layer. Every functional's start, top and end were solved with a search for lower electronic states. This is one step at one site of one model, and another mechanism can be lower. The energies have no vibrations, tunnelling or temperature.", "known_errors": "Against 10 measured activation energies of H₂'s reaction with dangling bonds and of the H's loss, with zero-point terms, HSE06 was 0.35 eV off on average (16% of their size). That missed our marks, but beat predicting no change between like cases. The others' mean misses were: HISS 0.36 eV (17%), r²SCAN 0.39 eV (18%). At the Si and Ge of a channel, its barriers counted from H₂ in the gas were on average 0.33 eV too low (21%), and its energies to free an H atom 0.48 eV too high (18%). Some of the measured barriers count from H₂ dissolved in the oxide, which could move that first error by 0.1 eV (6%) either way. Those are all in Si, SiGe, SiC or SiO₂, and no other material's, passivant's or step's energy was checked. In 162 cases drawn at random, a wider search from another seed found a top over 0.1 eV lower in r²SCAN for 11, by up to 1.05 eV (65% of its barrier). In 124 cases, VASP's r²SCAN barrier on the same structures differed by 0.01 eV on average (0.9%).", "notes": ["In r²SCAN another route's start, with the reactants placed otherwise, lies 0.11 eV under this one's, so the barrier from there is that much higher.", "In r²SCAN another route's end, with the products placed otherwise, lies 0.42 eV under this one's, so the barrier from there is that much higher."], "conventions": "The reaction energy is the end's less the start's. Each is this route's own local minimum, with the reactants or the products side by side, and their lowest form can lie well under it. Atoms keep their numbers in the clean stack, but for added ones and the site's own H, which follow those, and z runs across the layers. Each near atom is given in one periodic image, so a bond may cross the cell's edge. An IAO charge is an atom's charge in our DFT code's intrinsic atomic orbitals. This thin cell's gap is wider than the bulk's, so it can hold a carrier on atoms that it would leave in a thick layer.", "bonds_in_HSE06": {"broken": ["In39–H261"], "formed": ["O204–H261"]}, "barrier_eV": {"HSE06": 1.32, "HISS": 1.49, "r²SCAN": 1.32}, "reverse_barrier_eV": {"HSE06": 0.18, "HISS": 0.16, "r²SCAN": 0.13}, "reaction_energy_eV": {"HSE06": 1.13, "HISS": 1.32, "r²SCAN": 1.2}, "agreement_of_the_functionals": {"spread_of_the_barrier": "0.17 eV, or 13% of HSE06's barrier", "all_give_the_reaction_energy_one_sign": true}, "paths": {"HSE06": {"distance_along_it_angstrom": [0.0, 0.46, 0.93, 1.37, 1.87, 2.15, 2.5], "uncorrected_energy_eV": [0.0, 0.05, 0.23, 0.64, 1.3, 1.14, 1.12], "lengths_angstrom": {"In39–H261": [1.83, 1.8, 1.74, 1.71, 1.91, 2.12, 2.19], "Hf162–H261": [2.32, 2.46, 2.59, 2.62, 2.5, 2.49, 2.49], "O204–H261": [2.51, 2.44, 2.24, 1.88, 1.26, 1.02, 1.0]}}, "r²SCAN": {"distance_along_it_angstrom": [0.0, 0.46, 0.93, 1.38, 1.84, 2.14, 2.39], "uncorrected_energy_eV": [0.0, 0.05, 0.25, 0.71, 1.31, 1.19, 1.18], "lengths_angstrom": {"In39–H261": [1.84, 1.81, 1.76, 1.73, 1.93, 2.13, 2.18], "Hf162–H261": [2.3, 2.35, 2.53, 2.56, 2.48, 2.49, 2.49], "O204–H261": [2.52, 2.43, 2.23, 1.83, 1.26, 1.03, 1.01]}}}, "hydrogen's_vibrations_in_r²SCAN": {"moving_atoms_with_all_others_held": ["H261"], "harmonic_modes_per_cm": {"start": [613, 824, 1416], "top": ["977i", 915, 1039], "end": [827, 901, 2604]}, "zero_point_energy_to_add_eV": {"barrier": {"H": -0.056, "D": -0.039}, "reverse_barrier": {"H": -0.147, "D": -0.104}, "reaction_energy": {"H": 0.092, "D": 0.065}}}, "rates": {"about": "Estimates as (kT/h) exp(−barrier/kT), with any zero-point term above, and with no entropy or tunnelling. They are for atoms that already lie as at that end, so the supply of a reactant isn't in them. A barrier under 0.15 eV has none, nor has a path with no top between its ends, or an end that is held or that lies over a dip. The isotope ratio is from the harmonic partition functions of the modes above. An error of 0.1 eV is a factor of 18 at 125 °C, and of 6 at 400 °C.", "forward at 125 °C": {"log10_per_second": {"HSE06": -3.1, "HISS": -5.2, "r²SCAN": -3.1}, "spread_in_decades": 2.1, "rate_over_that_with_D_for_every_moving_H": 1.8}, "forward at 400 °C": {"log10_per_second": {"HSE06": 3.7, "HISS": 2.4, "r²SCAN": 3.7}, "spread_in_decades": 1.3, "rate_over_that_with_D_for_every_moving_H": 1.6}}, "electrons_in_HSE06": {"gap of amorphous In₃GaZn₂O₈, eV": 2.26, "start": {"iao_charges": {"H261": -0.26, "Hf162": 1.52, "In39": 1.03, "Hf155": 1.53, "O204": -0.91}}, "top": {"iao_charges": {"H261": 0.13, "Hf162": 1.56, "In39": 0.62, "Hf155": 1.53, "O204": -0.86}, "localised orbitals over the valence edge of amorphous In₃GaZn₂O₈": [{"eV": 1.6, "spin": "both", "filling": 1.0, "largest_shares": {"H261": 0.25, "In39": 0.2, "O204": 0.14, "O102": 0.06}}, {"eV": 5.57, "spin": "both", "filling": 0.0, "largest_shares": {"Hf162": 0.16, "H261": 0.05, "O256": 0.04, "Hf155": 0.04}}]}, "end": {"iao_charges": {"H261": 0.29, "Hf162": 1.56, "In39": 0.47, "Hf155": 1.53, "O204": -0.83}, "localised orbitals over the valence edge of amorphous In₃GaZn₂O₈": [{"eV": 1.92, "spin": "both", "filling": 1.0, "largest_shares": {"In39": 0.29, "H261": 0.16, "O102": 0.06, "O70": 0.06}}, {"eV": 5.45, "spin": "both", "filling": 0.0, "largest_shares": {"Hf162": 0.17, "Hf151": 0.04, "H261": 0.03, "Hf142": 0.03}}]}}, "ends_in_HSE06": {"start": [{"atom": "H261", "bonds_angstrom": {"In39": 1.832, "Hf162": 2.32}, "bond_angles_degrees": [129.8]}, {"atom": "Hf162", "bonds_angstrom": {"O247": 1.962, "O204": 2.008, "O256": 2.073, "O219": 2.114, "O106": 2.144, "H261": 2.32}}, {"atom": "In39", "bonds_angstrom": {"H261": 1.832, "O70": 2.15, "O225": 2.188, "O61": 2.245, "O181": 2.246, "O102": 2.314}}, {"atom": "Hf155", "bonds_angstrom": {"O186": 2.015, "O230": 2.025, "O256": 2.041, "O189": 2.086, "O192": 2.105, "O106": 2.369}}, {"atom": "O204", "bonds_angstrom": {"Zn53": 1.929, "Hf162": 2.008, "Hf145": 2.072}, "bond_angles_degrees": [109.1, 123.2, 124.6]}], "end": [{"atom": "H261", "bonds_angstrom": {"O204": 1.003}}, {"atom": "Hf162", "bonds_angstrom": {"O247": 1.924, "O256": 2.03, "O219": 2.076, "O106": 2.081, "O204": 2.123}}, {"atom": "In39", "bonds_angstrom": {"O70": 2.189, "O181": 2.294, "O102": 2.388, "O225": 2.487, "O61": 2.493}}, {"atom": "Hf155", "bonds_angstrom": {"O186": 2.001, "O230": 2.003, "O256": 2.056, "O192": 2.087, "O189": 2.093, "O106": 2.411}}, {"atom": "O204", "bonds_angstrom": {"H261": 1.003, "Zn53": 2.083, "Hf162": 2.123, "Hf145": 2.282}, "bond_angles_degrees": [93.7, 99.6, 104.2, 107.8, 119.4, 127.6]}]}, "near_atoms_in_HSE06_angstrom": {"start": {"H261": [-0.17, -1.23, 0.28], "O204": [-0.27, 0.82, -1.16], "In39": [1.36, -0.78, 1.17], "O225": [2.33, 0.5, -0.32], "Hf162": [-0.73, -0.96, -1.96], "Zn53": [-1.52, 1.97, -0.25], "Hf145": [1.49, 1.52, -2.01], "O99": [-3.02, 0.51, -0.04], "O61": [2.43, -2.05, -0.33], "O110": [-1.25, 2.59, 1.55], "O256": [-2.05, -2.38, -1.24], "O219": [0.66, -0.11, -3.31], "O96": [-1.92, -0.44, 2.7], "O67": [0.16, 3.59, -1.08], "Zn50": [-1.07, -2.27, 2.58], "O106": [0.31, -2.82, -2.21], "O70": [0.96, -2.26, 2.68], "O230": [-0.82, -3.76, 1.42], "O247": [-2.04, -0.39, -3.3], "Hf155": [-0.97, -3.99, -0.59], "O94": [-2.48, 3.09, -1.55], "O184": [0.63, 2.66, -3.48], "O192": [1.04, -4.58, -0.35], "Hf166": [-0.74, 0.77, -4.61]}, "top, those over 0.1 Å from the start": {"H261": [0.0, 0.0, 0.0], "O204": [-0.29, 0.63, -1.06], "In39": [1.19, -0.73, 1.3], "O225": [2.4, 0.56, -0.41], "Hf162": [-0.76, -1.05, -2.14], "O96": [-2.0, -0.45, 2.78], "O67": [0.17, 3.4, -1.07], "O70": [0.94, -2.29, 2.77], "O230": [-0.73, -3.66, 1.32], "O247": [-2.06, -0.42, -3.41], "O192": [1.02, -4.65, -0.43]}, "end, those over 0.1 Å from the start": {"H261": [-0.07, 0.33, -0.15], "O204": [-0.33, 0.72, -1.04], "In39": [1.14, -0.78, 1.29], "O225": [2.35, 0.53, -0.43], "Hf162": [-0.77, -1.06, -2.1], "Zn53": [-1.69, 2.05, -0.19], "O219": [0.59, -0.05, -3.3], "O96": [-2.03, -0.45, 2.81], "O67": [0.18, 3.46, -1.09], "O70": [0.92, -2.35, 2.81], "O192": [1.02, -4.64, -0.44]}}, "other_routes_in_r²SCAN": ["Its top lies 0.13 eV over the given one's."], "run_times": ["r²SCAN relaxation in our DFT code (260 atoms): 135 s on 16 vCPUs (AMD EPYC).", "r²SCAN single point with a search for lower states in our DFT code, 4 runs (260 atoms): 209 to 287 s each on 32 vCPUs (AMD EPYC).", "sketches of the reaction's routes from a model of springs: 5 s on 2 vCPUs (AMD EPYC).", "searches for saddles and their ends with a learned potential, and not DFT (260 atoms): 43 s on one shared H100.", "r²SCAN single point in our DFT code, 4 runs (260 atoms): 92 to 112 s each on 16 vCPUs (AMD EPYC).", "r²SCAN relaxation of a reaction's end in our DFT code, 6 runs (260 atoms): 210 to 425 s each on 16 vCPUs (AMD EPYC, Intel Xeon).", "r²SCAN elastic band in our DFT code, 2 runs (260 atoms): 763 to 839 s each on 32 vCPUs (AMD EPYC).", "HSE06 relaxation in our DFT code (260 atoms): 35 s on one H200.", "HSE06 single point with a search for lower states in our DFT code (260 atoms): 1,199 s on 32 vCPUs (AMD EPYC).", "HSE06 relaxation of a reaction's end in our DFT code, 2 runs (260 atoms): 31 to 32 s each on one H200.", "HSE06 elastic band in our DFT code (260 atoms): 138 s on one H200.", "HSE06 single point with a search for lower states in our DFT code, 3 runs (260 atoms): 62 to 72 s each on one H200.", "HISS single point with a search for lower states in our DFT code, 2 runs (260 atoms): 95 to 99 s each on one H200.", "HISS single point with a search for lower states in our DFT code (260 atoms): 1,479 s on 32 vCPUs (AMD EPYC).", "HISS single point with a search for lower states in our DFT code (260 atoms): 96 s on one H100.", "r²SCAN displacements of hydrogen in our DFT code, 3 runs (260 atoms): 254 to 333 s each on 16 vCPUs (AMD EPYC)."]}